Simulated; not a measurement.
{"formula": "MoOCl4", "space_group": "P-1", "property": "orbital make-up of the electronic states", "method": {"name": "r²SCAN+rVV10, with Löwdin's projections of the states", "program": "our DFT code", "known_error": "In our tests on 61 crystals, our DFT code and VASP agreed within 0.05 eV on a centre and 1 point on a share nine times in ten, but another choice of orbitals often changes a share by 10 to 60% of itself, and typically moves a centre by 0.1 eV, or by 0.3 for an early metal's d and 0.7 for a metal's p."}, "notes": ["Our DFT code projects the states on free atoms' orbitals, made orthogonal by Löwdin's method, and our own script averages over energy, so counts and shares are approximate.", "A shell's centre is the mean energy of the middle 80% of its filled states, over all its element's atoms, and its marks are the means around their 10% and 90% points. Its count includes its share of the bonds, so a formally empty shell has one too.", "What a shell has below the lowest energy that is counted, as in the 2s bands of N, O and F, is left out, so its count can be short.", "Energies are from the valence-band top, and states are counted down to −12 eV. A shell may have gaps between its marks, so its centre is a mean and needn't be a level. Weight in a distant band can pull a mark far out, and the centre too.", "The shares of the highest filled and the lowest empty state are means over any states that are degenerate with them. Those within 0.3 eV can differ, since a flatter band nearby can outweigh that state.", "The rest of the states lies in shells that aren't named, such as most elements' outer s, or in no orbital, as between the atoms. Most metals' empty p shells aren't projected on, so their neighbours' counts and shares take in part of that weight.", "The remaining notes are on the crystal's structure and ground state.", "Another structure of this formula may hold other molecules, as an isomer does, and then isn't a form of the same compound."], "caution": "The crystal's structure or ground state is in some doubt; see the notes after the results.", "structure": {"cell": {"a": 6.105, "b": 7.2, "c": 6.905, "alpha": 103.86, "beta": 91.25, "gamma": 107.65}, "sites": [["Mo", "2i", 0.0749, 0.2235, 0.273], ["O", "2i", 0.0008, 0.278, 0.5033], ["Cl", "2i", 0.1753, 0.6722, 0.892], ["Cl", "2i", 0.1899, 0.1062, 0.8514], ["Cl", "2i", 0.3411, 0.0682, 0.3186], ["Cl", "2i", 0.366, 0.5072, 0.2682]], "relaxed_in": "r²SCAN+rVV10", "starting_structure": "a calculated one from the Materials Project"}, "values": {"filled_shells": {"Mo 4d": {"electrons_per_atom": 3.8, "centre_eV": -3.99, "lower_mark_eV": -4.6, "upper_mark_eV": -2.6}, "O 2p": {"electrons_per_atom": 4.3, "centre_eV": -3.67, "lower_mark_eV": -4.7, "upper_mark_eV": -1.3}, "Cl 3p": {"electrons_per_atom": 5.2, "centre_eV": -1.65, "lower_mark_eV": -3.8, "upper_mark_eV": -0.3}}, "shares_within_0.3_eV_of_the_valence_band_top_percent": {"Cl 3p": 98, "O 2p": 1, "Mo 4d": 1}, "shares_within_0.3_eV_of_the_conduction_band_bottom_percent": {"Mo 4d": 59, "Cl 3p": 39, "the rest": 2}, "shares_of_the_highest_filled_state_percent": {"Cl 3p": 99}, "shares_of_the_lowest_empty_state_percent": {"Mo 4d": 60, "Cl 3p": 37, "the rest": 3}}, "ground_state": {"method": "r²SCAN+rVV10", "program": "our DFT code", "energy_above_hull_meV_per_atom": 16, "magnetic_order": "none"}, "notes_on_the_results": {"notes": ["The remaining notes are on the crystal's structure and ground state.", "The crystal lies 16 meV per atom above another structure of this formula, one from our own calculations in space group I4.", "In our tests on crystals of molecules, so narrow a gap in r²SCAN+rVV10 was typically 25 to 40% narrower than HSE06's."]}, "run_times": {"this_property": ["Our DFT code, r²SCAN+rVV10 single point with density of states (12 atoms, 80 k-points, 810-point k-mesh for the density of states): 52 s on 16 vCPUs (Intel Xeon)."]}}